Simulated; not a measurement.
{"formula": "Hf2Rh3Sn", "space_group": "P-3m1", "property": "optical response and colour of a metal", "method": {"name": "r²SCAN", "program": "dft", "known_error": "In our tests on 21 metals, its reflectance near 633 nm missed the measured one by 4 percentage points in the median, but by 19 to 28 in copper, TiN and AuAl₂, and in an earlier test by 38 in VN."}, "notes": ["The spectrum is that of independent particles, without local fields or spin–orbit coupling. The free electrons' damping isn't calculated, but taken as 0.1 eV. The transitions between bands are smeared by 0.1 eV, and their lifetimes, which would smooth peaks and dips, are left out.", "A reflectance is a flat surface's at normal incidence, and the colour is that of its mirror reflection in daylight. They and ε are means over polarisations. The film is free-standing and has that mean ε, and the sunlight is AM1.5G. The sphere is far smaller than the wavelength, and a value for a range is a mean over photon energy. The dip is the lowest clear local minimum from 390 to 750 nm, and its place is only rough.", "The lowest plasmon is taken as the first energy at which ε₁ rises through zero with an ε₂ under 2, or under 5 if that zero is sharp. The strongest peak of energy loss can lie far higher. Over 8 eV ε₁ often grazes zero, so the plasmon can be many eV wide, and another zero could have counted. Its energy hasn't been tested against measurement."], "structure": {"cell": {"a": 4.561, "c": 5.704}, "sites": [["Hf", "2d", "1/3", "2/3", 0.1803], ["Rh", "1a", 0, 0, 0], ["Rh", "2d", "1/3", "2/3", 0.711], ["Sn", "1b", 0, 0, 0.5]], "relaxed_in": "r²SCAN", "starting_structure": "a guess, made by putting other elements into another crystal's structure, and relaxing or resizing it with learned potentials"}, "values": {"unscreened_plasma_energy_of_free_electrons_eV": 3.79, "least_unscreened_plasma_energy_over_polarisations_eV": 3.7, "polarisation_of_plasmon_and_onset": "none, as they are those of the mean ε", "lowest_plasmon_eV": 13.68, "interband_onset_eV": null, "reflectance_percent": {"450 nm": 41, "550 nm": 38, "633 nm": 42, "650 nm": 42}, "permittivity_at_633_nm": {"ε1": 6.6, "ε2": 14}, "dip_in_reflectance": {"wavelength_nm": 520, "reflectance_percent": 37}, "interband_ε2": {"0.5 eV": 59, "0.75 eV": 38, "1 eV": 16, "1.25 eV": 15, "1.5 eV": 14, "2 eV": 14, "3 eV": 13, "5 eV": 17}, "colour_CIELAB": {"L*": 69, "a*": 5, "b*": -1, "C*": 5}, "sunlight_absorbed_by_an_opaque_piece_percent": 51, "daylight_through_a_10_nm_film_percent": 35, "width_of_hyperbolic_range_eV": 0.0, "absorption_of_a_small_sphere_in_water_um2_per_um3": {"400 to 700 nm": 11, "700 to 1350 nm": 8.1}, "mean_interband_ε2_from_800_to_2500_nm": 26}, "ground_state": {"method": "r²SCAN", "program": "dft", "energy_above_hull_meV_per_atom": 36, "magnetic_order": "none"}, "notes_on_the_results": {"notes": ["The free electrons' plasma energy is 3.79 eV (3.7 across c and 4.0 along c). The mean ε₁ first rises through zero at 1.23 eV, but with an ε₂ of 15 that is too damped to count as a plasmon. The lowest zero that is sharp, or has little loss, is the plasmon at 13.68 eV.", "Up to 8 eV, the mean ε₂ of the transitions between bands has a local peak of 19 at 4.3 eV. It is already over 1 at 0.3 eV, the lowest energy that is looked at, so no onset is given. A clear window, in which it stays under 1 just above the plasmon, is looked for only where the plasmon lies under 5 eV.", "At 633 nm, depending on the polarisation, it reflects 41% across c and 46% along c, a contrast of 6 points by the unrounded values.", "Between 0.5 and 5 eV, a small sphere of it in water absorbs with its most prominent peak at 2.24 eV, where its cross-section for each volume is 13 μm² per μm³ and ε is 3.9 + 11i for the polarisation that absorbs most. By 5 eV that cross-section has risen further, to 32. The sphere's plasmon needs ε₁ near −3.5 and a small ε₂.", "From 4.83 eV to 4.98 eV, ε₁ is negative for one polarisation and positive for another. But to count as hyperbolic it has to be larger in size than ε₂ in both, and no such range is 0.05 eV wide. Within that stretch it comes nearest at 4.92 eV, where ε is 1.1 + 17i across c and −0.82 + 16i along c."]}, "run_times": {"this_property": ["r²SCAN single point with independent-particle optics (6 atoms, 800 k-points, 115 bands, k·p interpolation between the k-points): 74 s on 4 vCPUs (AMD EPYC)."]}}